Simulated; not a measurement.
{"formula": "SrRu2Ga3", "space_group": "Cmcm", "property": "Mössbauer parameters", "of": {"nucleus": "99Ru"}, "method": {"name": "r²SCAN", "program": "dft", "known_error": "In our tests its isomer shifts missed 11 measured ones by 0.06 mm/s on average, of a range of 1.9."}, "notes": ["The parameters are for atoms at rest. Velocities are for the γ ray of 89.4 keV. The coupling is eQVzz, for the excited level's tabulated quadrupole moment Q of +231 mb (Stone, IAEA, INDC(NDS)-0833, 2021).", "The isomer shift is against Ru metal, from the density at the nucleus by a straight line that is fitted to the measured shifts of 11 sites. Four of those are complex ions, which we calculated in salts of our own choice. We haven't compared this nucleus's calculated couplings with measured ones."], "values": {"sites": {"Ru": {"isomer_shift_mm_per_s": -0.43, "quadrupole_coupling_mm_per_s": -0.79, "Vzz_1e21_V_per_m2": -10.2, "asymmetry": 0.13, "Vzz_axis": "along c"}}}, "structure": {"cell": {"a": 10.107, "b": 7.751, "c": 5.77}, "sites": [["Sr", "4c", 0, 0.1561, 0.25], ["Ru", "8e", 0.3007, 0, 0], ["Ga", "4c", 0, 0.5552, 0.25], ["Ga", "8g", 0.1988, 0.7757, 0.25]], "relaxed_in": "r²SCAN", "starting_structure": "a calculated one from the Open Quantum Materials Database"}, "ground_state": {"method": "r²SCAN", "program": "dft", "energy_above_hull_meV_per_atom": 0, "magnetic_order": "none"}, "notes_on_the_results": {"notes": ["By Löwdin's projections, Ru's d orbitals hold 7.52 electrons, and dxy + dx²−y² − (dxz + dyz)/2 − dz² is +0.16, with z along the axis of Vzz. These counts move charge from anions to cations, so they compare only between sites with like neighbours, and to about 0.03 electron. A positive imbalance makes Vzz more positive, but uneven p orbitals, which aren't counted, often outweigh it."]}, "run_times": {"this_property": ["r²SCAN single point with electric field gradients, 2 runs (12 atoms): 11 s (420 k-points) and 18 s (900 k-points) on 16 vCPUs (AMD EPYC).", "r²SCAN single point (12 atoms, 420 k-points): 19 s on 16 vCPUs (AMD EPYC).", "Together these used 13 vCPU-minutes."]}}